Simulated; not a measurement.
{"material": "amorphous Co₅₅Nb₂₀Si₁₅Hf₁₀", "nominal_atomic_percent": {"Co": 55.0, "Hf": 10.0, "Nb": 20.0, "Si": 15.0}, "how_its_cells_were_made": "The learned potential PET-OMat-S 1.0 cooled 4 melts of about 100 atoms (starting temperature 2300 to 2600 K) at 25 to 28 K/ps, with its pressure corrected to DFT's, to 45% of their starting temperature, and then to 300 K in a few ps. VASP, in r²SCAN at one k-point, with collinear spin from a ferromagnetic start, then relaxed each glass's atoms and volume at 0 K. So fast a quench leaves more disorder than a real glass has, and the composition may really crystallise or unmix.", "cell": "Number 1 of 4. One cell's values scatter about the glass's.", "atoms_in_the_cell": {"Co": 54, "Hf": 10, "Nb": 20, "Si": 15}, "structure": {"method": "A learned potential's quench, relaxed in r²SCAN by VASP.", "cubic_cell_side_angstrom": 10.972, "positions_angstrom": {"Co": [[8.86, 1.4, 1.09], [0.28, 3.77, 5.38], [2.33, 0.36, 0.25], [8.56, 4.21, 8.0], [10.03, 8.29, 7.36], [4.36, 2.14, 1.02], [5.94, 9.02, 8.56], [0.96, 10.05, 9.49], [7.81, 2.56, 2.86], [4.04, 8.11, 2.15], [2.95, 0.72, 7.26], [5.37, 8.06, 4.38], [6.22, 3.91, 4.45], [6.11, 4.03, 1.71], [10.22, 1.88, 6.95], [2.68, 9.35, 6.54], [1.56, 2.72, 3.65], [10.3, 0.27, 10.66], [3.3, 6.54, 9.71], [2.33, 9.92, 2.43], [9.03, 9.74, 1.17], [0.68, 6.87, 0.03], [10.66, 2.91, 0.28], [9.63, 10.94, 8.44], [10.14, 5.52, 3.77], [10.68, 1.36, 4.7], [7.08, 10.74, 7.08], [5.03, 5.16, 8.15], [10.06, 7.89, 4.4], [8.54, 3.86, 1.03], [6.86, 10.12, 4.48], [10.58, 6.09, 8.64], [2.33, 6.94, 5.68], [6.89, 4.86, 10.11], [5.83, 6.08, 3.04], [4.99, 6.22, 0.78], [2.16, 2.89, 0.69], [6.0, 1.94, 6.21], [3.67, 1.81, 4.92], [8.04, 4.94, 3.08], [2.99, 4.06, 5.22], [4.58, 10.26, 3.4], [10.04, 3.02, 3.03], [6.38, 2.92, 8.75], [0.38, 9.41, 0.95], [7.04, 10.94, 2.03], [7.9, 1.25, 5.09], [7.61, 7.68, 10.51], [0.7, 10.62, 7.27], [10.84, 9.83, 3.34], [5.09, 8.62, 10.75], [3.89, 1.65, 9.65], [9.05, 0.53, 3.25], [3.38, 6.36, 3.47]], "Hf": [[10.57, 6.14, 6.18], [0.44, 1.01, 1.94], [1.26, 1.73, 9.13], [8.76, 3.69, 5.33], [1.4, 7.82, 8.3], [3.71, 3.98, 2.67], [9.36, 10.24, 5.8], [5.65, 1.58, 3.4], [4.89, 5.74, 5.49], [2.39, 5.09, 7.45]], "Nb": [[9.92, 8.45, 9.98], [4.14, 2.87, 7.34], [7.4, 10.44, 10.41], [9.5, 7.24, 1.83], [6.58, 2.15, 0.15], [1.85, 0.05, 4.7], [3.5, 10.08, 8.98], [1.21, 7.58, 2.79], [9.38, 5.43, 10.41], [4.24, 7.67, 7.43], [7.85, 6.95, 4.67], [4.32, 4.15, 10.37], [9.12, 2.35, 9.58], [1.3, 4.62, 10.06], [4.8, 10.56, 6.0], [4.69, 10.72, 0.86], [2.56, 8.58, 0.21], [0.44, 4.69, 1.8], [6.5, 8.48, 1.96], [7.77, 6.56, 7.84]], "Si": [[0.72, 8.7, 5.66], [3.07, 1.17, 2.61], [8.56, 9.21, 3.35], [7.99, 1.77, 7.36], [5.62, 0.75, 8.51], [6.6, 4.21, 6.84], [10.84, 3.89, 7.83], [8.17, 9.15, 8.2], [2.74, 6.03, 1.02], [6.59, 8.52, 6.3], [5.66, 6.76, 9.57], [3.2, 8.67, 4.39], [1.63, 2.26, 6.25], [7.29, 5.98, 1.13], [1.46, 5.29, 4.22]]}}, "density": {"method": "The volume that VASP's r²SCAN gave after the learned potential's quench.", "known_error": "Against 31 measured amorphous metals it was 3% high on average, and its root-mean-square error in a change was 9%.", "g_per_cm3": 9.11}}